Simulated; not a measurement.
{"formula": "Zr4AlC2S", "space_group": "P-6m2", "property": "relaxed structure and formation energy", "method": {"name": "r²SCAN", "program": "dft", "known_error": "On alloys and other crystals with few anions or none in our tests, it missed measured formation enthalpies by 0.05 eV per atom and volumes by 1.5% on average. Its competing phases and elements may have used any of our builds. Put on one zero, their energies agreed within 0.13 meV per atom in nine of ten, but about one magnetic run in fifty ended in another state."}, "notes": ["A learned potential took the relaxation's first steps, and DFT finished it. No distortion of lower symmetry was looked for, except any that an order of spins or orbitals brings, so the crystal may be unstable against one.", "The hull is built from a list of measured and predicted phases of these elements, in the same method. Most of those were relaxed by a learned potential and then loosely by DFT, which in a few left the potential's cell as it was.", "In our tests the cohesive energies of 22 transition metals missed by 0.4 eV per atom on average, and a compound carries its elements' errors in proportion.", "The states at the Fermi level are averaged over about 0.1 eV.", "A label such as Zr1 counts that element's sites, in the structure's order.", "Our list of phases has no other structure of this formula, so none was compared."], "structure": {"cell": {"a": 3.376, "c": 13.346}, "sites": [["Zr", "2g", 0, 0, 0.3623], ["Zr", "2h", "1/3", "2/3", 0.1757], ["Al", "1a", 0, 0, 0], ["C", "2i", "2/3", "1/3", 0.2694], ["S", "1d", "1/3", "2/3", 0.5]], "relaxed_in": "r²SCAN", "before_relaxation": {"source": "a calculated one from the Open Quantum Materials Database", "space_group": "P-6m2", "cell": {"a": 3.379, "c": 13.383}, "sites": [["Zr", "2g", 0, 0, 0.3627], ["Zr", "2h", "1/3", "2/3", 0.1754], ["Al", "1a", 0, 0, 0], ["C", "2i", "2/3", "1/3", 0.2684], ["S", "1d", "1/3", "2/3", 0.5]]}}, "values": {"formation_energy_eV_per_atom": -1.149, "energy_above_hull_meV_per_atom": 22, "cohesive_energy_eV_per_atom": 6.72, "band_gap_eV": 0.0, "states_at_fermi_level_per_eV_per_atom": 0.23, "unenhanced_sommerfeld_coefficient_mJ_per_K2_per_mol_of_atoms": 0.53, "density_g_per_cm3": 5.65, "volume_Å3_per_atom": 16.46, "magnetic_order": "none", "dimensions_of_bonding": 3, "is_polar": false, "nearest_neighbours_Å": {"Zr–C": 2.31, "Zr–S": 2.68, "Zr–Al": 3.05}, "neighbours": {"Zr1": "3 C at 2.31 Å, 3 S at 2.68 Å and 10 Zr (3 at 3.16, 6 at 3.38 and 1 at 3.68 Å) [ZrC₃S₃ octahedron, angles 78 to 94°]", "Zr2": "3 C at 2.32 Å, 3 Al at 3.05 Å and 9 Zr (3 at 3.16 and 6 at 3.38 Å)", "Al": "6 Zr at 3.05 Å", "C": "6 Zr (3 at 2.31 and 3 at 2.32 Å)", "S": "6 Zr at 2.68 Å"}, "shortest_distances_of_other_pairs_Å": {"Al–Al": 3.38}, "lowest_mixture_of_other_formulas": [{"formula": "Zr2CS", "space_group": "P6_3/mmc", "share_of_atoms": 0.5, "formation_energy_eV_per_atom": -1.552, "structure_is_from": "the Materials Project"}, {"formula": "Zr6C5", "space_group": "C2/m", "share_of_atoms": 0.275, "formation_energy_eV_per_atom": -0.975, "structure_is_from": "Alexandria"}, {"formula": "Zr6Al7", "space_group": "R-3m", "share_of_atoms": 0.195, "formation_energy_eV_per_atom": -0.558, "structure_is_by_analogy": true}, {"formula": "ZrAl2", "space_group": "P6_3/mmc", "share_of_atoms": 0.03, "formation_energy_eV_per_atom": -0.607, "structure_is_from": "the Materials Project"}], "energy_above_that_mixture_meV_per_atom": 22}, "notes_on_the_results": {"notes": ["Through its 3 C and 3 S, Zr1 shares a face with 1 Zr, edges with 9 Zr, and corners with 9 Zr (Zr–C/S–Zr 137 to 180°). Through its 3 C, Zr2 shares edges with 3 Zr, and corners with 9 Zr (Zr–C–Zr 94 to 180°). That count leaves out Al.", "The formation energy is relative to ω-Zr (lower in r²SCAN than its usual form), fcc Al, graphite and orthorhombic S₈.", "No lower state came from starting with parallel spins."]}, "run_times": {"relaxation_and_ground_state": ["The learned potential PET-MAD, first guess at the structure, which DFT may not use (8 atoms): 13 s on 4 vCPUs (AMD EPYC).", "r²SCAN single point, 5 runs (8 atoms): from 8 s (363 k-points, light settings) to 14 s (900 k-points) on 4 vCPUs (AMD EPYC), summing to 58 s.", "r²SCAN relaxation (8 atoms, 363 k-points, 5 steps): 14 s on 4 vCPUs (AMD EPYC).", "r²SCAN single point with band energies (8 atoms, 432 k-points, bands at 144 k-points): 15 s on 4 vCPUs (AMD EPYC).", "Together these used 6.7 vCPU-minutes."]}}